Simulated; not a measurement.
{"formula": "La2Ni4Sb3As", "space_group": "P-4m2", "property": "orbital make-up of the electronic states", "method": {"name": "r²SCAN, with Löwdin's projections of the states", "program": "our DFT code", "known_error": "In our tests on 61 crystals, our DFT code and VASP agreed within 0.05 eV on a centre and 1 point on a share nine times in ten, but another choice of orbitals often changes a share by 10 to 60% of itself, and typically moves a centre by 0.1 eV, or by 0.3 for an early metal's d and 0.7 for a metal's p."}, "notes": ["Our DFT code projects the states on free atoms' orbitals, made orthogonal by Löwdin's method, and our own script averages over energy, so counts and shares are approximate.", "A shell's centre is the mean energy of the middle 80% of its filled states, over all its element's atoms, and its marks are the means around their 10% and 90% points. Its count includes its share of the bonds, so a formally empty shell has one too.", "Energies are from the Fermi level, and states are counted down to −12 eV, or −17 for La 5d, Sb 5s, Sb 5p, As 4s and As 4p. A shell may have gaps between its marks, so its centre is a mean and needn't be a level. Weight in a distant band can pull a mark far out, and the centre too.", "Densities of states are of both spins, and are converged to about 5%, except beside narrow peaks and in dips. Those at the Fermi level are averaged over about 0.1 eV, so beside a steep edge they take in its tail.", "The rest of the states lies in shells that aren't named, such as most elements' outer s, or in no orbital, as between the atoms. Most metals' empty p shells aren't projected on, so their neighbours' counts and shares take in part of that weight.", "The d shell of La is wide enough to take in part of the neighbours' states, so its weight in the filled states and at the Fermi level can be too high.", "The f shell of La is empty in the free atom, so its count is mixed in from other states, and its weight in the filled states and at the Fermi level depends much on the projection.", "These states are calculated without spin–orbit coupling, which would split Sb 5p."], "values": {"filled_shells": {"La 5d": {"electrons_per_atom": 2.3, "centre_eV": -2.86, "lower_mark_eV": null, "upper_mark_eV": -0.5}, "La 4f": {"electrons_per_atom": 0.2, "centre_eV": -1.8, "lower_mark_eV": -5.0, "upper_mark_eV": -0.3}, "Ni 3d": {"electrons_per_atom": 8.9, "centre_eV": -1.92, "lower_mark_eV": -3.5, "upper_mark_eV": -0.8}, "Sb 5s": {"electrons_per_atom": 1.5, "centre_eV": -10.1, "lower_mark_eV": -11.0, "upper_mark_eV": -6.3}, "Sb 5p": {"electrons_per_atom": 3.6, "centre_eV": -3.69, "lower_mark_eV": -5.6, "upper_mark_eV": -1.1}, "As 4s": {"electrons_per_atom": 1.7, "centre_eV": -11.4, "lower_mark_eV": -12.8, "upper_mark_eV": -5.3}, "As 4p": {"electrons_per_atom": 3.6, "centre_eV": -3.97, "lower_mark_eV": -6.7, "upper_mark_eV": -1.2}}, "states_at_the_fermi_level_per_eV_per_atom": 0.38, "mean_states_per_eV_per_atom_in_ranges_from_the_fermi_level": {"−1.5 to 0 eV": 0.95, "−0.3 to 0 eV": 0.52, "0 to 0.3 eV": 0.39, "0 to 1.5 eV": 0.36}, "shares_at_the_fermi_level_percent": {"Ni 3d": 47, "Sb 5p": 19, "La 5d": 17, "As 4p": 5, "La 4f": 4, "Sb 5s": 2, "As 4s": 1, "the rest": 5}, "states_at_the_fermi_level_per_eV_per_atom_of_its_element": {"La 5d": 0.32, "La 4f": 0.076, "Ni 3d": 0.45, "Sb 5s": 0.02, "Sb 5p": 0.24, "As 4s": 0.03, "As 4p": 0.2}}, "structure": {"cell": {"a": 4.451, "c": 9.843}, "sites": [["La", "2g", 0, 0.5, 0.249], ["Ni", "1a", 0, 0, 0], ["Ni", "1b", 0.5, 0.5, 0], ["Ni", "2g", 0, 0.5, 0.6119], ["Sb", "1c", 0.5, 0.5, 0.5], ["Sb", "2g", 0, 0.5, 0.8713], ["As", "1d", 0, 0, 0.5]], "relaxed_in": "r²SCAN", "starting_structure": "a calculated one from the Alexandria database"}, "ground_state": {"method": "r²SCAN", "program": "our DFT code", "energy_above_hull_meV_per_atom": 18, "magnetic_order": "none"}, "notes_on_the_results": {"notes": ["Part of La 5d lies far down, among the s bands, which pull its lower mark down to −8.5 eV, so that isn't given as a value.", "Within 1.5 eV of the Fermi level the density of states, per eV and atom and averaged over about 0.1 eV, is highest (2.47) at the lower end of that range. Within 1.5 eV of the Fermi level it is lowest (0.27) at +0.95 eV."]}, "run_times": {"this_property": ["Our DFT code, r²SCAN single point with density of states (10 atoms, 256 k-points, 1,575-point k-mesh for the density of states): 36 s on 16 vCPUs (AMD EPYC)."]}}